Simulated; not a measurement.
{"formula": "MgRh3Ir2", "space_group": "C2/m", "property": "electric field gradients and quadrupole couplings", "method": {"name": "r²SCAN", "program": "dft", "known_error": "These runs use's own PAW data, which differ from the ground state's."}, "notes": ["The gradients are for atoms at rest. Vzz is the tensor's principal value of largest size. A coupling is the size of eQVzz/h, for the isotope's tabulated quadrupole moment Q (Stone, IAEA, INDC(NDS)-0833, 2021). A site's number counts its element's sites in the structure's order.", "Spin–orbit coupling is left out, which can move the gradients at and beside Ir. In our tests it moved some heavy elements' by next to nothing, and Bi's in Bi₂Se₃ by over half."], "caution": "Some of these results are doubtful; see the notes after them.", "structure": {"cell": {"a": 13.345, "b": 2.733, "c": 4.684, "beta": 95.77}, "sites": [["Mg", "2a", 0, 0, 0], ["Rh", "2d", 0, 0.5, 0.5], ["Rh", "4i", 0.3307, 0, 0.1114], ["Ir", "4i", 0.1663, 0, 0.3959]], "relaxed_in": "r²SCAN", "starting_structure": "a calculated one from the Alexandria database"}, "values": {"sites": {"Mg": {"Vzz_1e21_V_per_m2": 1.16, "asymmetry": 0.34, "isotope": "25Mg", "quadrupole_coupling_size_MHz": 5.6, "highest_NQR_line_MHz": 1.65}, "Rh1": {"Vzz_1e21_V_per_m2": 3.7, "asymmetry": 0.37}, "Rh2": {"Vzz_1e21_V_per_m2": -1.18, "asymmetry": 0.68}, "Ir": {"Vzz_1e21_V_per_m2": -3.96, "asymmetry": 0.83, "Vzz_axis": "at 57° to its shortest bond (to Rh)", "isotope": "191Ir", "quadrupole_coupling_size_MHz": 78.2, "highest_NQR_line_MHz": 43.3}}}, "ground_state": {"method": "r²SCAN", "program": "dft", "energy_above_hull_meV_per_atom": 58, "magnetic_order": "none"}, "notes_on_the_results": {"notes": ["By Löwdin's projections in the DFT code, Ir's d orbitals hold 7.90 electrons, and dxy + dx²−y² − (dxz + dyz)/2 − dz² is −0.10, with z along the axis of Vzz. These counts move charge from anions to cations, so they compare only between sites with like neighbours, and to about 0.03 electron. A positive imbalance makes Vzz more positive, but uneven p orbitals, which aren't counted, often outweigh it.", "The gradient at Ir is less sure than the known error says.", "At Mg, Rh1 and Rh2, a coarser mesh of k-points may change the gradient by up to a quarter, or by 0.04 × 10²¹ V/m² where it is small.", "Where the asymmetry is near 1, Vzz's sign and axis say little."]}, "run_times": {"this_property": ["r²SCAN single point with electric field gradients (6 atoms, 4,680 k-points): 59 s on 16 vCPUs (Intel Xeon).", "r²SCAN single point with electric field gradients on a coarser k-mesh as a check (6 atoms, 2,304 k-points): 1.8 min on 4 vCPUs (Intel Xeon).", "r²SCAN single point (6 atoms, 1,120 k-points): 39 s on 4 vCPUs (AMD EPYC).", "Together these used 25 vCPU-minutes."]}}